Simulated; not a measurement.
{"title": "Si in place of Ga, by its depth in GaAs(110), strained by +3.0% in its plane", "sort": "surface segregation", "process": "epitaxy on GaAs from the vapour, or its doping, pretreatment or contamination", "equation": "Si (deep) + Ga (shallow) → Si (shallow) + Ga (deep)", "surface": "GaAs(110), strained by +3.0% in its plane: unreconstructed, and the face of cleavage rather than the usual one of growth. It is clean.", "series": [{"series": "surface segregation, as the strain changes (dopant: Si; its sublattice: cation sites; crystal: GaAs; face: (110); cover: none)", "what_changes": "the strain", "here": "strained by +3.0% in its plane"}, {"series": "surface segregation, as the face changes (dopant: Si; its sublattice: cation sites; crystal: GaAs; cover: none; strain: strained by +3.0% in its plane)", "what_changes": "the face", "here": "(110)"}, {"series": "surface segregation, as the dopant changes (its sublattice: cation sites; crystal: GaAs; face: (110); cover: none; strain: strained by +3.0% in its plane)", "what_changes": "the dopant", "here": "Si"}], "method": {"slab": "The slab has 9 atomic layers, and was built, before its strain, at the bulk's r²SCAN+rVV10 lattice constants. Its lowest layer is held, as is the underside's ending of H. The top's reconstruction and cover were chosen, and weren't tested against others. The dopant was relaxed from the lattice's sites, and from those with four neighbours in the lattice also with one bond stretched. No other form, such as an interstitial, was searched for. For this record DFT relaxed all but the 24 held atoms of the slab's 120 (Ga₅₃SiAs₅₄H₁₂), in a periodic cell of 12.34 by 11.63 Å at 90° (1.44 nm²) that is 30 Å high.", "dft": "Plane-wave PAW DFT in our DFT code, with a cutoff of 510 eV (around which the plane waves fade out), a 2×2 mesh of k-points shifted from Γ by 0.5 and 0.5 of a step, Gaussian smearing of 0.02 eV and a dipole correction. Structures were converged on r²SCAN+rVV10's own forces, to 0.03 eV/Å unless a doubt says otherwise, by our optimiser, in which a learned potential only chooses the next point. Each energy is then a single point with a search for lower electronic states, magnetic ones included. The values in HSE06-D3(BJ), rev-vdW-DF2 and RPBE are such single points on r²SCAN+rVV10's structures, and not those methods' own minima or saddles. RPBE has no dispersion term, so can put a state that dispersion binds, as it does a large adsorbed molecule, far too high. The values on a finer k-mesh are single points on the same structures.", "search": "Each slab was relaxed by DFT from the built lattice, with no search for rebuilt forms, so a lower form may exist.", "warnings": "The optimiser's points go through the program's interface for dynamics, which can warn of a trajectory's energy whenever the search jumps to an unrelated structure. A real change of electronic state at a given structure shows against its single point, and is then listed as a doubt."}, "known_errors": ["This sort of step missed our check against measurements. Against 6 measured segregation enthalpies on Si(001) and Ge(001), r²SCAN+rVV10 was off by 0.29 eV on average (53% of their mean size), and too low in 4. On the same structures the error was 0.30 eV (53%) in HSE06-D3(BJ), 0.26 eV (47%) in rev-vdW-DF2, 0.28 eV (51%) in RPBE. Of 9 differences over 0.3 eV between those cases, r²SCAN+rVV10 had the right sign in 8, and was off by 0.39 eV (72%) on average. The references are all one laboratory's, from growth that may not have reached equilibrium, and no compound was checked.", "On our structures, mostly of non-metals, VASP's single points repeated 133 of r²SCAN+rVV10's barriers to 0.008 eV on average (1% of their mean size), and 159 reaction energies to 0.012 eV (1%). A finer k-mesh moved such values by under 0.01 eV on average (under 1%), and by 0.17 eV at most.", "Segregation energies can depend more on the k-mesh than that average, where the dopant gives a carrier. A dopant can also give its carrier to the surface's own states, and its energy then needn't have levelled off by the deep reference's layer.", "Energies are electronic ones, extrapolated to no smearing, with no zero-point, thermal or entropy terms and no spin–orbit coupling. They hold for this slab and coverage, and the slab's size wasn't varied for this case."], "doubts": ["Some of these results are doubtful; see the notes after them."], "values": [{"quantity": "segregation energy to the top atomic layer", "definition": "The neutral slab's energy with the Si atom there, less that with it in the sixth atomic layer, so it's negative where the shallower site is favoured. There is one Si atom to 144 Å² of the face, so neither state is the dilute bulk's.", "eV": {"r²SCAN+rVV10": -0.75, "HSE06-D3(BJ)": -0.84, "rev-vdW-DF2": -0.5, "RPBE": -0.6, "r²SCAN+rVV10 on a finer k-mesh": -0.53}, "agreement": "The slab's 3 methods with dispersion agree on the sign, and span 0.34 eV, or 45% of r²SCAN+rVV10's value. RPBE, without dispersion, has the same sign as r²SCAN+rVV10."}, {"quantity": "segregation energy to the second atomic layer", "definition": "As for the value before, at this site.", "eV": {"r²SCAN+rVV10": -0.42, "HSE06-D3(BJ)": -0.48, "rev-vdW-DF2": -0.32, "RPBE": -0.37, "r²SCAN+rVV10 on a finer k-mesh": -0.26}, "agreement": "The slab's 3 methods with dispersion agree on the sign, and span 0.16 eV, or 38% of r²SCAN+rVV10's value. RPBE, without dispersion, has the same sign as r²SCAN+rVV10."}, {"quantity": "segregation energy to the third atomic layer", "definition": "As for the value before, at this site.", "eV": {"r²SCAN+rVV10": -0.26, "HSE06-D3(BJ)": -0.31, "rev-vdW-DF2": -0.2, "RPBE": -0.27, "r²SCAN+rVV10 on a finer k-mesh": -0.08}, "agreement": "The slab's 3 methods with dispersion agree on the sign, and span 0.11 eV, or 42% of r²SCAN+rVV10's value. RPBE, without dispersion, has the same sign as r²SCAN+rVV10."}, {"quantity": "segregation energy to the fourth atomic layer", "definition": "As for the value before, at this site.", "eV": {"r²SCAN+rVV10": -0.15, "HSE06-D3(BJ)": -0.18, "rev-vdW-DF2": -0.09, "RPBE": -0.15, "r²SCAN+rVV10 on a finer k-mesh": -0.08}, "agreement": "The slab's 3 methods with dispersion agree on the sign, and span 0.09 eV, or 60% of r²SCAN+rVV10's value. RPBE, without dispersion, has the same sign as r²SCAN+rVV10."}], "notes": ["HSE06-D3(BJ)'s values are less sure, since the program warned of the state “Si in the second atomic layer”, the state “Si in the fourth atomic layer” and the state “Si in the sixth atomic layer” (gap may close)."], "states": {"about": "All of these are r²SCAN+rVV10's, unless a key names another method. An atom's number is its place in the cell, and a bonded neighbour is any atom within about 1.3 times the sum of the covalent radii, which at a saddle can be a mere contact. Atoms' moments are Hirshfeld's. A slab's gap and edges are those of the whole thin slab at its k-points, surface states and underside included, so they aren't the material's own. Those points omit Γ, so they can overstate even the slab's gap, and serve only to compare states. The dipole is the whole cell's, and is positive where its positive end is on top.", "each": [{"state": "Si in the top atomic layer", "formula": "Ga₅₃SiAs₅₄H₁₂", "forms_relaxed_by_dft": 1, "bonded_neighbours_Å": {"Si5": "As17 2.38, As3 2.41, As2 2.41"}, "bader_charges_e": {"Si5": 0.73}, "moments_muB": {"cell": 1.0, "Si5": 0.57}, "gap_eV": {"r²SCAN+rVV10": 1.11, "HSE06-D3(BJ)": 1.39}, "band_edges_from_the_vacuum_eV": {"r²SCAN+rVV10": {"highest_filled": -5.07, "lowest_empty": -3.96}, "HSE06-D3(BJ)": {"highest_filled": -5.18, "lowest_empty": -3.8}}, "dipole_e_Å": -0.19, "positions_Å": "As2 4.21 1.34 23.15; As3 8.13 1.34 23.15; Si5 6.17 2.69 22.78; As17 6.17 4.28 21.01"}, {"state": "Si in the second atomic layer", "formula": "Ga₅₃SiAs₅₄H₁₂", "forms_relaxed_by_dft": 2, "bonded_neighbours_Å": {"Si14": "As2 2.35, As26 2.40, As23 2.45, As22 2.46"}, "bader_charges_e": {"Si14": 1.04}, "moments_muB": {"cell": 1.0}, "gap_eV": {"r²SCAN+rVV10": 0.22, "HSE06-D3(BJ)": 0.34}, "band_edges_from_the_vacuum_eV": {"r²SCAN+rVV10": {"highest_filled": -4.1, "lowest_empty": -3.89}, "HSE06-D3(BJ)": {"highest_filled": -4.02, "lowest_empty": -3.68}}, "dipole_e_Å": -0.18, "positions_Å": "As2 4.11 1.17 23.06; Si14 4.11 -0.03 21.04; As22 2.11 -1.45 21.01; As23 6.12 -1.45 21.01; As26 4.11 1.36 19.08"}, {"state": "Si in the third atomic layer", "formula": "Ga₅₃SiAs₅₄H₁₂", "forms_relaxed_by_dft": 2, "bonded_neighbours_Å": {"Si29": "As17 2.39, As41 2.43, As27 2.44, As26 2.44"}, "bader_charges_e": {"Si29": 0.99}, "moments_muB": {"cell": 1.0, "Ga5": 0.18}, "gap_eV": {"r²SCAN+rVV10": 0.25, "HSE06-D3(BJ)": 0.38}, "band_edges_from_the_vacuum_eV": {"r²SCAN+rVV10": {"highest_filled": -4.23, "lowest_empty": -3.98}, "HSE06-D3(BJ)": {"highest_filled": -4.16, "lowest_empty": -3.78}}, "dipole_e_Å": -0.3, "positions_Å": "As17 6.17 4.25 20.96; As26 4.16 1.40 19.10; As27 8.18 1.40 19.10; Si29 6.17 2.80 19.06; As41 6.17 4.27 17.12"}, {"state": "Si in the fourth atomic layer", "formula": "Ga₅₃SiAs₅₄H₁₂", "forms_relaxed_by_dft": 2, "bonded_neighbours_Å": {"Si38": "As26 2.39, As50 2.40, As46 2.45, As47 2.45"}, "bader_charges_e": {"Si38": 1.03}, "moments_muB": {"cell": 1.0}, "gap_eV": {"r²SCAN+rVV10": 0.16, "HSE06-D3(BJ)": 0.27}, "band_edges_from_the_vacuum_eV": {"r²SCAN+rVV10": {"highest_filled": -4.12, "lowest_empty": -3.97}, "HSE06-D3(BJ)": {"highest_filled": -4.04, "lowest_empty": -3.77}}, "dipole_e_Å": -0.42, "positions_Å": "As26 4.11 1.32 19.03; Si38 4.11 -0.07 17.08; As46 2.11 -1.47 17.09; As47 6.12 -1.47 17.09; As50 4.11 1.36 15.15"}, {"state": "Si in the sixth atomic layer", "formula": "Ga₅₃SiAs₅₄H₁₂", "forms_relaxed_by_dft": 2, "bonded_neighbours_Å": {"Si62": "As50 2.42, As74 2.43, As71 2.48, As70 2.48"}, "bader_charges_e": {"Si62": 0.85}, "moments_muB": {"cell": 1.0}, "gap_eV": {"r²SCAN+rVV10": 0.06, "HSE06-D3(BJ)": 0.08}, "dipole_e_Å": -0.32, "positions_Å": "As50 4.11 1.34 15.06; Si62 4.11 -0.11 13.12; As70 2.07 -1.50 13.18; As71 6.16 -1.50 13.18; As74 4.11 1.38 11.19"}]}, "notes_on_the_results": {"doubts": ["As DFT relaxed the state “Si in the third atomic layer”, As17–Si29 formed.", "The repeat by r²SCAN+rVV10 on a finer k-mesh moves the segregation energy to the top atomic layer, segregation energy to the second atomic layer and segregation energy to the third atomic layer by over 0.15 eV."]}, "run_times": ["r²SCAN+rVV10 relaxation in our DFT code, with the learned potential PET-MAD choosing the steps, 9 runs (120 atoms): 417 to 803 s each on 32 vCPUs (AMD EPYC, Intel Xeon).", "r²SCAN+rVV10 single point in our DFT code, with a search for lower electronic states, 9 runs (120 atoms): 211 to 430 s each on 32 vCPUs (AMD EPYC, Intel Xeon).", "rev-vdW-DF2 single point in our DFT code, with a search for lower electronic states, 5 runs (120 atoms): 173 to 556 s each on 32 vCPUs (AMD EPYC, Intel Xeon).", "RPBE single point in our DFT code, with a search for lower electronic states, 5 runs (120 atoms): 214 to 1,189 s each on 32 vCPUs (AMD EPYC, Intel Xeon).", "HSE06-D3(BJ) single point in our DFT code, with a search for lower electronic states, 5 runs (120 atoms): 39 to 43 s each on one H100.", "r²SCAN+rVV10 single point in our DFT code, with a search for lower electronic states, 5 runs (120 atoms): 593 to 846 s each on 60 vCPUs (AMD EPYC, Intel Xeon)."]}